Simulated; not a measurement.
{"formula": "Cr2SeS2", "space_group": "Immm", "property": "band gap", "method": {"name": "HSE06, without phonons or spin–orbit coupling", "program": "dft", "known_error": "In our tests on 44 magnetic insulators of 3d metals, HSE06 missed the measured gap, mostly an edge of absorption, by 0.7 eV on average, and was usually too wide."}, "notes": ["Whether the gap is direct is judged in the zone of the magnetic cell, which is twice as large as the crystal's primitive cell and folds its bands.", "HSE06 can open a false gap in a magnetic chalcogenide, pnictide or intermetallic compound of V, Cr, Fe, Co or Ni that is really a metal, or make a real gap far too wide: in one of our tests three times the measured one.", "The remaining notes are on the crystal's structure and ground state.", "r²SCAN can choose the wrong magnetic order, or give one to a crystal that really has none."], "values": {"band_gap_eV": 1.28, "gap_type": "indirect", "least_direct_gap_eV": 1.44}, "structure": {"cell": {"a": 3.529, "b": 4.752, "c": 11.324}, "sites": [["Cr", "4i", 0, 0, 0.1602], ["Se", "2b", 0, 0.5, 0.5], ["S", "4j", 0.5, 0, 0.3021]], "relaxed_in": "r²SCAN", "starting_structure": "a calculated one from the Alexandria database"}, "ground_state": {"method": "r²SCAN", "program": "dft", "energy_above_hull_meV_per_atom": 91, "band_gap_eV": 0.54, "magnetic_order": "antiferromagnetic"}, "run_times": {"this_property": ["HSE06 single point with band energies (10 atoms, 36 k-points, bands at 6 k-points, spin-polarised): 27 s on 16 vCPUs (AMD EPYC)."]}}